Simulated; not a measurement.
{"material": "amorphous Ge₃₄Sb₁₉Te₄₇", "nominal_atomic_percent": {"Ge": 34.0, "Sb": 19.0, "Te": 47.0}, "how_its_cells_were_made": "A learned potential (a NEP) cooled 6 melts of about 100 atoms (starting temperature 1200 K) at 0.7 K/ps, under 0.3 GPa, and another, PET-MAD, annealed them. VASP, in r²SCAN+rVV10 without spin, then relaxed each glass's atoms and volume at 0 K. The melts were cooled under a load, which was chosen to bring six trial glasses near their measured densities. So fast a quench leaves more disorder than a real glass has, and the composition may really crystallise or unmix.", "cell": "Number 1 of 6. One cell's values scatter about the glass's.", "atoms_in_the_cell": {"Ge": 33, "Sb": 18, "Te": 46}, "structure": {"method": "A learned potential's quench, last relaxed in r²SCAN+rVV10 by our DFT code.", "cubic_cell_side_angstrom": 14.433, "positions_angstrom": {"Ge": [[3.37, 12.62, 11.2], [11.27, 8.44, 0.77], [9.92, 13.67, 2.31], [2.63, 8.56, 7.13], [13.51, 9.85, 9.69], [10.57, 12.13, 10.63], [2.94, 1.75, 5.49], [5.56, 1.92, 0.98], [14.41, 4.33, 12.86], [1.04, 4.86, 9.04], [2.89, 6.27, 8.09], [11.53, 0.48, 7.48], [6.92, 6.14, 7.63], [9.19, 10.43, 9.07], [5.87, 8.96, 9.35], [12.53, 0.5, 11.92], [8.07, 10.58, 2.15], [2.31, 7.67, 1.09], [12.06, 12.83, 8.76], [5.6, 13.4, 3.1], [0.51, 10.23, 4.27], [6.36, 0.78, 10.4], [5.69, 6.45, 4.86], [1.41, 7.57, 3.7], [8.89, 5.85, 9.3], [6.87, 0.2, 6.24], [13.67, 6.48, 9.67], [12.0, 7.46, 7.97], [2.48, 5.28, 3.97], [9.84, 5.74, 5.28], [1.51, 14.35, 4.41], [6.21, 7.11, 0.34], [2.14, 0.81, 13.61]], "Sb": [[9.0, 1.38, 9.9], [9.8, 8.49, 4.9], [7.12, 10.07, 11.59], [13.72, 3.72, 5.39], [7.29, 4.01, 0.94], [14.43, 12.93, 12.07], [9.94, 14.16, 12.32], [12.83, 11.9, 3.53], [9.96, 6.12, 1.03], [7.74, 4.03, 4.75], [10.96, 1.72, 2.53], [4.35, 2.07, 9.17], [6.31, 3.9, 12.63], [6.65, 0.9, 12.98], [3.38, 12.19, 1.99], [4.53, 10.04, 13.02], [9.54, 10.24, 14.22], [13.47, 8.1, 13.58]], "Te": [[8.08, 7.63, 12.88], [2.59, 11.92, 4.82], [4.36, 13.5, 13.6], [2.13, 4.31, 11.34], [11.44, 4.97, 3.25], [10.27, 8.02, 10.14], [7.38, 9.0, 7.15], [6.51, 12.09, 5.14], [3.34, 3.07, 0.14], [12.2, 8.82, 3.18], [11.41, 12.49, 0.49], [2.33, 0.7, 10.7], [11.34, 10.68, 7.33], [0.25, 12.33, 9.27], [0.23, 9.65, 6.84], [9.64, 2.48, 0.16], [1.03, 3.22, 3.22], [1.27, 14.09, 1.77], [5.61, 9.67, 1.25], [4.11, 14.42, 7.29], [3.71, 10.28, 8.72], [7.19, 3.26, 7.45], [10.88, 4.89, 7.68], [7.53, 13.19, 1.22], [12.47, 10.86, 12.1], [0.91, 2.62, 7.55], [14.26, 6.47, 5.9], [12.4, 1.88, 9.74], [8.96, 4.18, 11.48], [8.13, 7.43, 2.84], [5.83, 12.7, 9.97], [9.4, 1.75, 4.9], [12.36, 5.44, 11.76], [1.03, 8.18, 10.63], [0.16, 5.89, 0.66], [5.07, 6.36, 9.69], [5.2, 1.51, 3.66], [8.91, 13.63, 7.92], [3.9, 4.7, 6.2], [4.66, 5.44, 2.52], [13.44, 14.3, 5.18], [13.58, 2.07, 13.92], [10.17, 12.25, 4.55], [3.85, 8.54, 4.75], [3.97, 7.27, 13.17], [0.89, 9.89, 0.47]]}}, "density": {"method": "The volume that VASP's r²SCAN+rVV10 gave after the learned potential's quench.", "known_error": "It was about 4% under the measured density in 32 chalcogenide glasses and films.", "g_per_cm3": 5.78}, "thermal_conductivity": {"method": "Calculated by the harmonic theory of Allen and Feldman, in r²SCAN+rVV10 without spin, by our plane-wave PAW DFT code. That relaxed the cell's atoms again at its volume, to 0.003 eV/Å, and found its force constants by perturbation theory, at 300 eV and Γ. They were interpolated to 4×4×4 wavevectors. The long-ranged forces of the Born charges are left out in this cell, where the filled and empty levels at that k-point, which may be a defect's, lie within 0.5 eV, and the levels there are smeared by 0.05 eV. A mode's diffusivity sums its couplings to the others by the heat flux, and we gave that sum's delta function a Gaussian's standard deviation of 0.31 meV, which is four spacings of the lower half of the modes. The modes have Bose–Einstein statistics, and the structure is frozen at every temperature. Anharmonicity, the long free paths of sound waves, any electrons' heat and a film's interfaces are left out.", "known_error": "It usually reads low, and it failed its check on changes. For about 35 chalcogenide glasses and films at room temperature, it gave a median of about 0.75 of the measured value, and 0.6 to 1.15 for eight in ten. Most bulk selenides read about 0.7, as did Ge₂Sb₂Te₅, the best-measured film, while one laboratory's films and two Te-rich glasses mostly read high. It followed the changes among bulk Ge–Ga–Se glasses, but among like tellurides it did worse than assuming none. Other temperatures are unchecked, and many such glasses soften or crystallise below 600 K.", "at_300_k_w_per_m_k": 0.169, "along_x_y_and_z_at_300_k_w_per_m_k": [0.165, 0.166, 0.175], "by_temperature_w_per_m_k": {"100 K": 0.158, "150 K": 0.164, "200 K": 0.167, "250 K": 0.168, "300 K": 0.169, "400 K": 0.169, "500 K": 0.17, "600 K": 0.17}}, "run_times": ["r²SCAN+rVV10 relaxation, perturbation theory and Allen–Feldman sums in our DFT code (97 atoms): 864 s on 16 vCPUs (AMD EPYC)."]}